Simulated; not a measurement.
{"formula": "YSc3", "space_group": "Pmm2", "property": "magnetic ground state among collinear orders", "method": {"name": "r²SCAN", "program": "dft", "known_error": "On metals with no moment on V to Ni or in an f shell in our tests, it told rightly whether a magnet has a net moment or is an antiferromagnet in 4 of 7, gave moments to 7 of 18 that have no magnetic order, and made weak magnets' moments several times too large. Its competing phases and elements may have used any of our builds. Put on one zero, their energies agreed within 0.13 meV per atom in nine of ten, but about one magnetic run in fifty ended in another state."}, "notes": ["The moments are spins alone, and a site's is that within a sphere whose radius is about 0.4 of its atom's shortest bond.", "A label such as Sc1 counts that element's sites, in the structure's order.", "r²SCAN can give a metal moments that are too large, or that the real one lacks, and can choose the wrong order."], "caution": "Some of these results are doubtful; see the notes after them.", "values": {"magnetic_order": "ferromagnetic", "kind_of_order_is_decided_in_this_method": true, "net_moment_μB_per_formula_unit": 2.74, "magnetisation_T": 0.3, "site_moments_μB": {"Y": 0.29, "Sc1": 0.52, "Sc2": 0.5, "Sc3": 0.45}, "spin_polarisation_at_fermi_level_percent": -13, "list_of_orders": [{"order": "parallel spins", "energy_meV_per_magnetic_atom": 0}, {"order": "spins opposed in half of the Sc2–Sc3 pairs at 3.33 Å, none of the Sc2–Y pairs at 3.37 Å, none of the Sc1–Sc3 pairs at 3.46 Å and none of the Sc1–Sc1 pairs at 5.86 Å", "energy_meV_per_magnetic_atom": 11.5}, {"order": "spins opposed in none of the Sc2–Sc3 pairs at 3.33 Å, all of the Sc1–Sc3 pairs at 3.46 Å and all of the Sc1–Sc1 pairs at 5.86 Å (0.1 μB on Y)", "energy_meV_per_magnetic_atom": 15.0}]}, "structure": {"cell": {"a": 3.384, "b": 5.46, "c": 5.861}, "sites": [["Y", "1a", 0, 0, 0], ["Sc", "1b", 0, 0.5, 0.3412], ["Sc", "1c", 0.5, 0, 0.5027], ["Sc", "1d", 0.5, 0.5, 0.8265]], "relaxed_in": "r²SCAN", "starting_structure": "a calculated one from the Alexandria database"}, "ground_state": {"method": "r²SCAN", "program": "dft", "energy_above_hull_meV_per_atom": 38}, "notes_on_the_results": {"notes": ["By their coarse meshes of k-points, the list's energies can be several meV off.", "The polarisation is averaged over about 0.1 eV, and is negative since it favours the minority spin.", "Another structure of this formula, one built by analogy with a form of Lu₃Y, in space group P6_3/mmc, lies 14 meV per atom below the crystal.", "This is the lowest state found from 33 collinear starts. The list's distances and energies, per Y or Sc atom, are from rougher runs with fewer k-points, on the structure relaxed from parallel spins. With the two compared states relaxed and with the full k-points, the best other state lies 11.2 meV per Y or Sc atom higher. The list leaves out further states, from +15.6 up."]}}